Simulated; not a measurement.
{"property": "XPS core-level shifts at a defect", "host": "monoclinic HfO₂", "formula": "HfO2", "space_group": "P2_1/c", "defect": "Mg on a site of Hf next to Zr on a site of Hf", "symbol": "Mg_Hf–Zr_Hf(-2)", "charge": -2, "series": ["Core-level shifts of Mg in monoclinic HfO₂", "Core-level shifts of Zr in monoclinic HfO₂", "Core-level shifts of the host's atoms around a guest on a site of Hf next to Zr on a site of Hf in monoclinic HfO₂"], "method": "Every value is calculated by DFT, and not measured, in the plane-wave PAW program VASP 6.6.1. The cell has 144 sites, on a lattice from r²SCAN in our DFT code, with one mean-value k-point, a cutoff of 410 eV and the PAW files Hf_sv_GW, Mg_GW, O and Zr_sv. The start is the lowest state of this charge in an earlier search of many sites, shapes and spins, in r²SCAN and HSE06. Its relaxation is in the meta-GGA r²SCAN, as a closed shell. That state's bonds, charges and core levels are used to choose at most three atoms, within 5.5 Å of the defect. On that structure, r²SCAN, the screened hybrid HSE06 and the GGA PBEsol give each one's binding energy as the difference of two total energies (ΔSCF), without and with a whole core hole. Its electron leaves the cell, the valence electrons relax, and the atoms and the other core electrons are held. The hole has no spin, and there is no spin–orbit coupling. Such an energy holds a constant of the PAW file, so only its shift is given, from a reference in the same supercell. Our own code aligns each cell with the perfect one by its far atoms' core levels, and takes out the potential of a charged defect's images, as Kumagai and Oba's point charges (Phys. Rev. B 89, 195205) in the crystal's calculated static permittivity. Bader charges are from critic2, with the smooth valence density summed in the whole density's basins, so they can differ from all-electron ones. The warm-ups start from neutral atoms' density, which in a charged cell draws a harmless warning from VASP's mixer (BRMIX).", "definitions": "A positive shift is to a higher binding energy. It's that between two peaks of one sample, with one Fermi level, in the limit of few defects. A defect that moves the Fermi level also moves all the peaks together, which isn't counted. A charged defect's own potential is counted, with no screening by free carriers or by a nearby defect of the other sign. The initial-state part is from the Kohn–Sham core level in the ground state, and the screening part is the rest, which is negative where the electrons screen the hole better than at the reference. The final state is the one that an SCF with a closed shell reached, and there are no satellites, widths or intensities. Few atoms lie beside a dilute defect, so a shift doesn't show that its peak could be seen. A small v is a vacancy.", "lab_check": "This method missed its lab check, whose mark was a mean miss of 25%. On 36 shifts of a host's atom with one or two known bonds changed, r²SCAN's mean miss was 0.63 eV, or 56% of the measured shifts' mean size (59% in HSE06 and 52% in PBEsol). Of the 34 that were measured at 0.3 eV or more, it gave 33 the right sign and 1 almost no shift, but it gave the smaller shift of Si–H in silicon the wrong sign. All are lines of O, C, Si, Ge or As, so no metal's line was checked, and none was measured at a lone defect in a bulk crystal. They are of the same bond at a surface, at an interface or in a film, where its strain, screening and charge differ. Our shift was too large in 13 of the 14 where our defect was charged (mostly O–H), and too small in 15 of the 22 where it was neutral. On 6 shifts between two forms of a guest, mostly in heavily doped or implanted samples, r²SCAN's mean miss was 2.55 eV (89%), with every sign right. Most of that miss is from two shifts in SiO₂ between forms of opposite charge, which it made about 2.5 times too large.", "known_error": "In our tests in r²SCAN, a cell about twice as large moved 35 shifts at 16 charged defects by a mean 0.02 eV (1.5% of their mean size) and at most 0.08, and 12 shifts at 6 neutral ones by a mean 0.04 eV (6%) and at most 0.15, at a deep defect in silicon. A cutoff of 600 eV with harder PAW files for the light elements moved 20 shifts by a mean 0.01 eV (0.7%). Like atoms' core levels in the perfect cells differ by up to 0.04 eV, and mostly by under 0.01, so a shift of under 0.1 eV means little. Searching 61 defects again, with three times the random moves, found a lower state at 7 of their 183 stable charges (4%).", "notes": ["In our test on one pair of gas molecules, the frozen core of this PAW file for Mg made the Mg 2p shift 13% larger than all-electron ΔSCF's in PySCF."], "lines": [{"line": "Mg 2p", "atom": "Mg1", "which": "the defect's own Mg", "neighbours_in_r²SCAN": "7 O at 2.02 to 2.50 Å", "Bader_charge_in_r²SCAN_e": 1.71, "against": "the line of Mg_Hf(-2) in the same crystal", "shift_eV": {"r²SCAN": 0.04, "HSE06": 0.04, "PBEsol": 0.04}, "agreement_between_methods": "The three methods agree that it's within 0.1 eV of zero. They span 0.00 eV.", "parts_in_r²SCAN_eV": {"initial_state": 0.05, "screening": -0.01}, "alignment_and_images_included_in_r²SCAN_eV": 0.04, "reference_sites_in_r²SCAN": [{"neighbours": "7 O at 2.01 to 2.49 Å", "Bader_charge_e": 1.71}]}, {"line": "Zr 3d", "atom": "Zr2", "which": "the defect's own Zr", "neighbours_in_r²SCAN": "7 O at 1.99 to 2.32 Å", "Bader_charge_in_r²SCAN_e": 2.64, "against": "the line of Zr_Hf(0) in the same crystal", "shift_eV": {"r²SCAN": -0.49, "HSE06": -0.52, "PBEsol": -0.49}, "agreement_between_methods": "The three methods agree on the sign. They span 0.03 eV, or 6% of their mean size.", "parts_in_r²SCAN_eV": {"initial_state": -0.51, "screening": 0.02}, "alignment_and_images_included_in_r²SCAN_eV": -0.45, "reference_sites_in_r²SCAN": [{"neighbours": "7 O at 2.05 to 2.26 Å", "Bader_charge_e": 2.66}]}, {"line": "O 1s", "atom": "O3", "which": "the O whose bonds the defect changes most, or one of several such, which is on or near a site of its own, 2.0 Å from the nearest part of the defect", "neighbours_in_r²SCAN": "1 Zr at 1.99 Å, 1 Hf at 2.07 Å and 1 Mg at 2.07 Å", "Bader_charge_in_r²SCAN_e": -1.32, "against": "the line of O on the same kind of site in the perfect crystal", "shift_eV": {"r²SCAN": -0.93, "HSE06": -0.97, "PBEsol": -0.91}, "shift_from_the_mean_line_of_all_its_sites_eV": {"r²SCAN": -1.18, "HSE06": -1.23, "PBEsol": -1.14}, "agreement_between_methods": "The three methods agree on the sign. They span 0.06 eV, or 6% of their mean size.", "parts_in_r²SCAN_eV": {"initial_state": -0.89, "screening": -0.04}, "alignment_and_images_included_in_r²SCAN_eV": -0.44, "reference_sites_in_r²SCAN": [{"share": 0.5, "neighbours": "4 Hf at 2.14 to 2.25 Å", "Bader_charge_e": -1.35, "shift_from_the_mean_eV": 0.24}, {"is_this_atom's": true, "share": 0.5, "neighbours": "3 Hf at 2.04 to 2.14 Å", "Bader_charge_e": -1.29, "shift_from_the_mean_eV": -0.24}]}], "structure_in_r²SCAN": {"shape": "One Mg lies on a 7-fold site of Hf, with 7 O at 2.02 to 2.50 Å. One Zr lies on a 7-fold site of Hf, with 7 O at 1.99 to 2.32 Å. Those two atoms are 3.83 Å apart.", "largest_force_eV_per_Å": 0.03, "triplet_above_the_closed_shell_at_this_structure_and_k_point_eV": 4.66, "nearest_and_most_shifted_atoms": {"columns": "atom, x, y and z (Å from the defect's middle), Bader charge (e), and initial-state shift (eV; Hf 4f, Mg 2p, O 1s and Zr 3d) from its own site in the perfect crystal, or for one of the defect's own atoms from its reference", "rows": ["Mg1 -1.377 -1.308 0.252 +1.71 +0.05", "Zr2 1.378 1.308 -0.252 +2.64 -0.51", "O3 -0.298 0.272 -0.543 -1.32 -0.89", "O4 0.328 -2.355 0.489 -1.32 -0.94", "O5 0.279 2.888 0.467 -1.30 -0.33", "O6 -0.681 -0.582 2.139 -1.31 -0.87", "O7 0.698 2.007 -2.166 -1.30 -0.36", "O8 2.125 -0.138 1.172 -1.36 -0.35", "O9 -2.110 -2.721 -1.258 -1.37 -0.81", "O10 3.027 2.465 -1.237 -1.36 -0.39", "O11 -2.560 -2.843 1.403 -1.36 -0.67", "O12 -3.060 -0.114 1.201 -1.38 -0.87", "O13 2.547 -0.225 -1.461 -1.36 -0.31", "O14 2.590 2.397 1.405 -1.36 -0.36", "O15 -2.675 -0.127 -1.534 -1.35 -0.90", "Hf16 0.979 -1.679 2.330 +2.63 -0.56"]}, "references": {"Mg_Hf(-2)": "One Mg lies on a 7-fold site of Hf, with 7 O at 2.01 to 2.49 Å.", "Zr_Hf(0)": "One Zr lies on a 7-fold site of Hf, with 7 O at 2.05 to 2.26 Å."}, "primitive_cell_Å": ["5.1136 0.0000 -0.0068", "0.0000 5.1816 0.0000", "-0.8647 0.0000 5.2237"], "supercell_matrix": [[-1, 2, -1], [1, 2, 1], [2, -1, -1]], "nearest_image_Å": 12.4}, "run_times": ["r²SCAN relaxation in VASP, with core levels and a triplet's single point, 3 runs (144 atoms): 491 to 926 s each on 16 vCPUs (AMD EPYC, Intel Xeon).", "r²SCAN relaxation of the perfect cell in VASP, with core levels and Bader charges (144 atoms): 341 s on 16 vCPUs (AMD EPYC).", "r²SCAN single point in VASP, and its Bader charges in critic2, 4 runs (144 atoms): 203 to 359 s each on 16 vCPUs (AMD EPYC, Intel Xeon).", "r²SCAN single points without a core hole and with each, in VASP, from a semilocal warm-up, 4 runs (144 atoms): 433 to 991 s each on 16 vCPUs (AMD EPYC, Intel Xeon).", "HSE06 single point without a core hole, in VASP, from a semilocal warm-up, 4 runs (144 atoms): 1,096 to 2,160 s each on 16 vCPUs (AMD EPYC, Intel Xeon).", "HSE06 single point with a core hole, in VASP, from a semilocal warm-up, 7 runs (144 atoms): 1,254 to 1,829 s each on 16 vCPUs (AMD EPYC, Intel Xeon).", "PBEsol single points without a core hole and with each, in VASP, from a semilocal warm-up, 4 runs (144 atoms): 219 to 654 s each on 16 vCPUs (AMD EPYC).", "PBEsol single point without a core hole, in VASP, from a semilocal warm-up (144 atoms): 222 s on 16 vCPUs (AMD EPYC)."]}